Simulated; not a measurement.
{"formula": "Ru2ZrGa", "space_group": "P4/mmm", "property": "plasma frequency and Fermi velocity", "method": {"name": "r²SCAN", "program": "The DFT code and BoltzTraP2 26.3.1", "known_error": "In our tests on 28 metals, its plasma frequencies missed the measured ones by 13% in the median and were mostly too high, most of all in the magnets Fe and FeSn, at 1.7 and 2.6 times the measured."}, "notes": ["BoltzTraP2 interpolated the bands from 305 irreducible k-points. The sums over the Fermi surface are at 300 K, without spin–orbit coupling. The plasma frequency is Drude's, unscreened. All electrons are taken to have one mean free path λ, which isn't calculated. Correlations that make electrons heavier are left out."], "structure": {"cell": {"a": 4.347, "c": 3.231}, "sites": [["Ru", "2e", 0, 0.5, 0.5], ["Zr", "1a", 0, 0, 0], ["Ga", "1c", 0.5, 0.5, 0]], "relaxed_in": "r²SCAN", "starting_structure": "a calculated one from the Open Quantum Materials Database"}, "values": {"plasma_frequency_eV": 5.02, "rms_fermi_velocity_1e5_m_per_s": 5.31, "resistivity_times_mean_free_path_1e-16_ohm_m2": 11.1, "lowest_plasma_frequency_eV": 4.51, "highest_plasma_frequency_eV": 5.92, "resistivity_times_mean_free_path_along_best_axis_1e-16_ohm_m2": 8.55, "resistivity_times_mean_free_path_along_worst_axis_1e-16_ohm_m2": 13.1}, "ground_state": {"method": "r²SCAN", "program": "dft", "energy_above_hull_meV_per_atom": 2, "magnetic_order": "none"}, "notes_on_the_results": {"notes": ["The plasma frequency is 4.51 eV in the ab plane and 5.92 along c, with a root mean square of 5.02. On their own k-mesh, these sums have 0.52 states per eV and atom at the Fermi level.", "The resistivity times λ is 13.1 × 10⁻¹⁶ Ω m² in the ab plane and 8.55 along c, with a harmonic mean of 11.1."]}, "run_times": {"this_property": ["r²SCAN single point with band energies, 3 runs (4 atoms, 700 k-points): from 7 s (bands at 120 k-points) to 12 s (bands at 320 k-points) on 4 vCPUs (AMD EPYC), summing to 28 s.", "BoltzTraP2, band interpolation and Boltzmann transport, 2 runs (4 atoms, 5 bands): 7 s (120 irreducible k-points) and 8 s (305 irreducible k-points) on 4 vCPUs (AMD EPYC).", "Together these used 2.9 vCPU-minutes."]}}